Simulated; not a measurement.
{"formula": "Pd8ZnSb2", "space_group": "C2/m", "property": "orbital make-up of the electronic states", "method": {"name": "r²SCAN, with Löwdin's projections of the states", "program": "our DFT code", "known_error": "In our tests on 61 crystals, our DFT code and VASP agreed within 0.05 eV on a centre and 1 point on a share nine times in ten, but another choice of orbitals often changes a share by 10 to 60% of itself, and typically moves a centre by 0.1 eV, or by 0.3 for an early metal's d and 0.7 for a metal's p."}, "notes": ["Our DFT code projects the states on free atoms' orbitals, made orthogonal by Löwdin's method, and our own script averages over energy, so counts and shares are approximate.", "A shell's centre is the mean energy of the middle 80% of its filled states, over all its element's atoms, and its marks are the means around their 10% and 90% points. Its count includes its share of the bonds, so a formally empty shell has one too.", "In our tests against measurement (in arXiv:1505.05245 and arXiv:2007.11150), r²SCAN put the d states of Zn and Cd 1.6 to 3.2 eV too high.", "Energies are from the Fermi level, and states are counted down to −12 eV, or −17 for Zn 3d, Sb 5s and Sb 5p. A shell may have gaps between its marks, so its centre is a mean and needn't be a level. Weight in a distant band can pull a mark far out, and the centre too.", "Densities of states are of both spins, and are converged to about 5%, except beside narrow peaks and in dips. Those at the Fermi level are averaged over about 0.1 eV, so beside a steep edge they take in its tail.", "The rest of the states lies in shells that aren't named, such as most elements' outer s, or in no orbital, as between the atoms. Most metals' empty p shells aren't projected on, so their neighbours' counts and shares take in part of that weight.", "These states are calculated without spin–orbit coupling, which would split Sb 5p."], "values": {"filled_shells": {"Pd 4d": {"electrons_per_atom": 9.4, "centre_eV": -2.77, "lower_mark_eV": -4.8, "upper_mark_eV": -1.1}, "Zn 3d": {"electrons_per_atom": 10.0, "centre_eV": -6.98, "lower_mark_eV": -7.1, "upper_mark_eV": -6.2}, "Sb 5s": {"electrons_per_atom": 1.5, "centre_eV": -10.24, "lower_mark_eV": -11.3, "upper_mark_eV": -2.8}, "Sb 5p": {"electrons_per_atom": 3.2, "centre_eV": -4.48, "lower_mark_eV": -6.1, "upper_mark_eV": -0.9}}, "states_at_the_fermi_level_per_eV_per_atom": 0.41, "mean_states_per_eV_per_atom_in_ranges_from_the_fermi_level": {"−1.5 to 0 eV": 0.96, "−0.3 to 0 eV": 0.43, "0 to 0.3 eV": 0.36, "0 to 1.5 eV": 0.31}, "shares_at_the_fermi_level_percent": {"Pd 4d": 52, "Sb 5p": 21, "Sb 5s": 5, "the rest": 22}, "states_at_the_fermi_level_per_eV_per_atom_of_its_element": {"Pd 4d": 0.29, "Zn 3d": 0.011, "Sb 5s": 0.11, "Sb 5p": 0.48}}, "structure": {"cell": {"a": 14.135, "b": 4.288, "c": 6.464, "beta": 113.93}, "sites": [["Pd", "4i", 0.0892, 0, 0.4363], ["Pd", "4i", 0.169, 0, 0.9355], ["Pd", "4i", 0.3185, 0, 0.7419], ["Pd", "4i", 0.4731, 0, 0.1974], ["Zn", "2a", 0, 0, 0], ["Sb", "4i", 0.3228, 0, 0.3326]], "relaxed_in": "r²SCAN", "starting_structure": "a calculated one from the Alexandria database"}, "ground_state": {"method": "r²SCAN", "program": "our DFT code", "energy_above_hull_meV_per_atom": 52, "magnetic_order": "none"}, "notes_on_the_results": {"notes": ["Within 1.5 eV of the Fermi level the density of states, per eV and atom and averaged over about 0.1 eV, is highest (1.89) at the lower end of that range. Within 1.5 eV of the Fermi level it is lowest (0.27) at +1.25 eV.", "The remaining notes are on the crystal's structure and ground state.", "Another structure of this formula, one from Alexandria in space group Immm, lies 33 meV per atom below the crystal."]}, "run_times": {"this_property": ["Our DFT code, r²SCAN single point with density of states (11 atoms, 486 k-points, 2,816-point k-mesh for the density of states): 1.9 min on 16 vCPUs (Intel Xeon)."]}}